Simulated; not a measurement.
{"formula": "C11H14AuCl4NOS", "space_group": "P-1", "property": "orbital make-up of the electronic states", "method": {"name": "r²SCAN+rVV10, with Löwdin's projections of the states", "program": "our DFT code", "known_error": "In our tests on 61 crystals, our DFT code and VASP agreed within 0.05 eV on a centre and 1 point on a share nine times in ten, but another choice of orbitals often changes a share by 10 to 60% of itself, and typically moves a centre by 0.1 eV, or by 0.3 for an early metal's d and 0.7 for a metal's p."}, "notes": ["Our DFT code projects the states on free atoms' orbitals, made orthogonal by Löwdin's method, and our own script averages over energy, so counts and shares are approximate.", "A shell's centre is the mean energy of the middle 80% of its filled states, over all its element's atoms, and its marks are the means around their 10% and 90% points. Its count includes its share of the bonds, so a formally empty shell has one too.", "Energies are from the valence-band top, and states are counted down to −12 eV. A shell may have gaps between its marks, so its centre is a mean and needn't be a level. Weight in a distant band can pull a mark far out, and the centre too.", "The shares of the highest filled and the lowest empty state are means over any states that are degenerate with them. Those within 0.3 eV can differ, since a flatter band nearby can outweigh that state.", "The rest of the states lies in shells that aren't named, such as most elements' outer s, or in no orbital, as between the atoms. Most metals' empty p shells aren't projected on, so their neighbours' counts and shares take in part of that weight.", "These states are calculated without spin–orbit coupling, which would split Au 5d."], "caution": "Some of these results are doubtful; see the notes after them.", "values": {"filled_shells": {"N 2p": {"electrons_per_atom": 3.5, "centre_eV": -6.63, "lower_mark_eV": -10.6, "upper_mark_eV": -2.1}, "H 1s": {"electrons_per_atom": 0.7, "centre_eV": -5.12, "lower_mark_eV": -9.4, "upper_mark_eV": -1.7}, "Au 5d": {"electrons_per_atom": 9.0, "centre_eV": -3.81, "lower_mark_eV": -5.5, "upper_mark_eV": -1.1}, "C 2p": {"electrons_per_atom": 2.8, "centre_eV": -4.43, "lower_mark_eV": -8.8, "upper_mark_eV": -1.0}, "O 2p": {"electrons_per_atom": 4.4, "centre_eV": -3.15, "lower_mark_eV": -7.5, "upper_mark_eV": 0.0}, "S 3p": {"electrons_per_atom": 3.6, "centre_eV": -3.71, "lower_mark_eV": -7.6, "upper_mark_eV": -1.1}, "Cl 3p": {"electrons_per_atom": 5.4, "centre_eV": -1.67, "lower_mark_eV": -4.5, "upper_mark_eV": -0.5}}, "shares_within_0.3_eV_of_the_valence_band_top_percent": {"C 2p": 39, "O 2p": 29, "Cl 3p": 12, "H 1s": 9, "S 3p": 6, "N 2p": 2, "Au 5d": 2, "the rest": 1}, "shares_within_0.3_eV_of_the_conduction_band_bottom_percent": {"Cl 3p": 63, "Au 5d": 31, "C 2p": 1, "the rest": 5}, "shares_of_the_highest_filled_state_percent": {"O 2p": 56, "H 1s": 18, "C 2p": 12, "Cl 3p": 10, "Au 5d": 2, "the rest": 2}, "shares_of_the_lowest_empty_state_percent": {"Cl 3p": 62, "Au 5d": 32, "C 2p": 1, "the rest": 4}}, "structure": {"cell": {"a": 7.183, "b": 10.227, "c": 11.746, "alpha": 98.48, "beta": 106.91, "gamma": 105.69}, "sites": [["N", "2i", 0.0422, 0.1867, 0.3359], ["H", "2i", 0.0412, 0.4511, 0.1534], ["H", "2i", 0.0485, 0.7779, 0.7325], ["H", "2i", 0.0847, 0.6858, 0.3276], ["H", "2i", 0.1325, 0.5199, 0.7709], ["H", "2i", 0.1706, 0.2823, 0.8511], ["H", "2i", 0.2031, 0.0482, 0.8568], ["H", "2i", 0.1581, 0.7042, 0.0865], ["H", "2i", 0.2049, 0.3818, 0.4659], ["H", "2i", 0.2043, 0.4851, 1.0052], ["H", "2i", 0.2171, 0.8896, 0.9876], ["H", "2i", 0.3035, 0.8838, 0.5057], ["H", "2i", 0.4124, 0.5765, 0.9639], ["H", "2i", 0.4297, 0.7511, 0.1371], ["H", "2i", 0.4509, 0.8697, 0.9767], ["Au", "2i", 0.4879, 0.2848, 0.2618], ["C", "2i", 0.0331, 0.0484, 0.3214], ["C", "2i", 0.0733, 0.1934, 0.7745], ["C", "2i", 0.0704, 0.7883, 0.3266], ["C", "2i", 0.0939, 0.0634, 0.7787], ["C", "2i", 0.1198, 0.5806, 0.8513], ["C", "2i", 0.1751, 0.0296, 0.4231], ["C", "2i", 0.1791, 0.2705, 0.44], ["C", "2i", 0.1956, 0.8988, 0.4268], ["C", "2i", 0.2648, 0.5764, 0.9726], ["C", "2i", 0.2943, 0.8141, 0.9713], ["C", "2i", 0.2902, 0.7147, 0.0559], ["O", "2i", 0.1857, 0.7259, 0.8471], ["S", "2i", 0.311, 0.188, 0.5312], ["Cl", "2i", 0.2096, 0.1989, 0.0828], ["Cl", "2i", 0.2308, 0.6249, 0.5595], ["Cl", "2i", 0.4708, 0.5073, 0.269], ["Cl", "2i", 0.4989, 0.9388, 0.7441]], "relaxed_in": "r²SCAN+rVV10", "starting_structure": "a measured one from the Crystallography Open Database"}, "ground_state": {"method": "r²SCAN+rVV10", "program": "our DFT code", "energy_above_hull_meV_per_atom": 180, "magnetic_order": "none"}, "notes_on_the_results": {"notes": ["What a shell has below the lowest energy that is counted, as in the 2s bands of N, O and F, is left out, so its count can be short. That limit may run through a band here, so the marks and centres of N 2p may depend on it.", "The remaining notes are on the crystal's structure and ground state.", "In our tests on crystals of molecules, so narrow a gap in r²SCAN+rVV10 was typically 25 to 40% narrower than HSE06's."]}, "run_times": {"this_property": ["Our DFT code, r²SCAN+rVV10 single point with density of states (66 atoms, 36 k-points, 270-point k-mesh for the density of states): 7.6 min on 16 vCPUs (Intel Xeon)."]}}